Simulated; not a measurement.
{"formula": "CsNaMgO2", "space_group": "C2/c", "property": "effective masses", "method": {"name": "r²SCAN without spin–orbit coupling or phonons, as the bare bands' conductivity masses, averaged over each edge's carriers at 300 K", "program": "The DFT code and BoltzTraP2 26.3.1", "known_error": "We have no test on bands as narrow as its holes', whose masses depend strongly on the functional, and whose real carriers often hop as small polarons, while in our tests the electrons' masses of 12 semiconductors were 8% off HSE06's."}, "notes": ["A carrier's mass is the harmonic mean over directions.", "The distance to the next band is the least at one k-point, among the states within 0.1 eV of the edge.", "Coordinates of k are in the reciprocal axes of the conventional cell.", "The remaining notes are on the crystal's structure and ground state.", "The gap in r²SCAN is typically 20 to 30% too narrow, by our tests."], "structure": {"cell": {"a": 6.568, "b": 10.438, "c": 5.577, "beta": 118.93}, "sites": [["Cs", "4e", 0, 0.1265, 0.25], ["Na", "4e", 0, 0.7657, 0.25], ["Mg", "4e", 0, 0.4927, 0.25], ["O", "8f", 0.1649, 0.3958, 0.086]], "relaxed_in": "r²SCAN", "starting_structure": "a calculated one, made by putting other elements into a structure from the Materials Project or the Crystallography Open Database and relaxing it with the learned potential PET-OMat"}, "values": {"electron_mass_mₑ": 0.36, "electron_masses_by_direction_mₑ": {"at 5° from the normal to the bc plane": 0.32, "at 5° from c": 0.35, "along b": 0.41}, "electron_density_of_states_mass_mₑ": 0.35, "effective_density_of_conduction_states_at_300_K_per_cm3": 5.3e+18, "conduction_bottom_at": "Γ", "distance_to_the_next_conduction_band_eV": 1.15, "hole_mass_mₑ": 4.6, "hole_masses_by_direction_mₑ": {"along b": 3.0, "at 6° from a": 3.5, "at 6° from the normal to the ab plane": 25}, "hole_density_of_states_mass_mₑ": 9.3, "effective_density_of_valence_states_at_300_K_per_cm3": 7.2e+20, "valence_top_at": "near k = (0.22, 0, 0.11)", "distance_to_the_next_valence_band_eV": 0.0}, "ground_state": {"method": "r²SCAN", "program": "dft", "energy_above_hull_meV_per_atom": 18, "magnetic_order": "none"}, "run_times": {"this_property": ["r²SCAN single point with band energies, 2 runs (10 atoms, 60 k-points): 6 s (bands at 1 k-point) and 20 s (bands at 107 k-points) on 4 vCPUs (Intel Xeon).", "r²SCAN single point with band energies, 4 runs (10 atoms, 60 k-points): from 12 s (bands at 283 k-points) to 14 s (bands at 320 k-points) on 16 vCPUs, summing to 53 s.", "BoltzTraP2, band interpolation and Boltzmann transport (10 atoms, 7 bands, 546 irreducible k-points): 8 s on 4 vCPUs (Intel Xeon).", "Together these used 16 vCPU-minutes."]}}